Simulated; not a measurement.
{"formula": "RbIO4", "space_group": "I4_1/a", "property": "point defect", "of": {"defect": "interstitial Rb"}, "method": {"name": "r²SCAN supercell at one k-point, searched from several starting structures in PBEsol, corrected for its size, and set against HSE06's band edges", "program": "VASP 6.6.1, with our DFT code for the band edges and the permittivity, and pydefect 0.10.1 for the correction"}, "notes": ["Charges from +1 to −1 were calculated, in a supercell of 60 atoms whose images lie 11.4 Å apart. There, at one mean-value k-point, away from Γ, VASP relaxed eight defect structures with PBEsol, and then, with r²SCAN, the best at each charge that the defect held. A relaxation stops, often at its first step in the second functional, once it is predicted to gain under 4 meV more in the first or 8 meV in the second, and that gain is counted. One that runs out of steps may have up to 50 meV left. The size correction (after Kumagai and Oba) uses a static permittivity of 4.9 to 5.6 by axis.", "Only its likeliest places were calculated, so a lower one may have been missed. Only the nearest neighbours are listed, so longer bonds may be left out.", "The remaining notes are on the crystal's structure and ground state.", "The gap in r²SCAN is typically 20 to 30% too narrow, by our tests."], "caution": "Some of these results are doubtful; see the notes after them.", "values": {"stable_charges": null, "transition_levels": null, "formation_energy_with_fermi_level_at_valence_band_top_eV": null, "formation_energy_with_fermi_level_in_mid_gap_eV": null}, "structure": {"origin_choice": 2, "cell": {"a": 5.954, "c": 12.894}, "sites": [["Rb", "4a", 0, 0.25, 0.125], ["I", "4b", 0, 0.25, 0.625], ["O", "16f", 0.1263, 0.0386, 0.7027]], "relaxed_in": "r²SCAN", "starting_structure": "a measured one from the Crystallography Open Database"}, "ground_state": {"method": "r²SCAN", "program": "our DFT code", "energy_above_hull_meV_per_atom": 93, "magnetic_order": "none"}, "notes_on_the_results": {"notes": ["The band edges are HSE06's, by our DFT code, 4.6 eV apart. Aligned by the mean electrostatic potential, HSE06's valence-band top lies 0.85 eV below r²SCAN's, and its conduction-band bottom 0.45 eV above r²SCAN's, whose gap is 3.27 eV with the supercell's settings. These values leave out spin–orbit coupling, which hardly changes the ground state's gap. Unless it is said below, a deep level stays put while those edges move, so its depth changes by that edge's shift.", "The defect's levels aren't settled, since at a charge of −1 a run didn't finish or didn't settle.", "The study goes on without counting those runs of the defect, so none of the numbers below is settled. That leaves no calculated state at a charge of −1, though one there may be stable. It may lie far lower, so any formation energy below may be far too high, and any charge beyond those that were calculated is a guess. As the Fermi level rises through the gap, the defect's charge goes from +1 to 0. (+1/0) lies 2.79 eV above the valence-band top and 1.78 eV below the conduction-band bottom: its electron traps itself on and around one O (one with 1 I and 2 Rb neighbours). That comes from the closed shell's own orbital, counted from the band edge, which avoids the self-interaction that spreads such a carrier. This level moves with that edge, so HSE06's shift is no part of its depth. In our tests an electron that spreads this far over its neighbours came out up to 1 eV deeper than in HSE06, where that charge often wasn't stable.", "At a charge of +1, it has 7 O at 2.66 to 3.03 Å and 1 Rb at 3.24 Å, and 3 O atoms have moved 0.5 to 0.7 Å away from it. At a charge of 0 the defect has the trapped electron. 25% of its orbital is on one O, with 38% in all on three more O and 20% on one I, up to 6.0 Å away. The first O's bond to I, of 1.77 Å, lengthens by 0.07 Å, and its 2 bonds to Rb, of 2.85 to 2.91 Å, change by between −0.04 and +0.03 Å. The O moves 0.43 Å relative to those neighbours. A bond forms between one I and one O, which close from 3.18 to 2.10 Å.", "Formation energy, not settled: 1.08 eV with the Fermi level in mid-gap (−1.20 eV at the valence-band top and 1.59 eV at the conduction-band bottom), with a chemical potential, counted from the element at 0 K, of −3.22 eV for Rb, in equilibrium with solid RbIO₃ from the Materials Project and solid Rb₄I₂O₉ (structure by analogy). By these energies the crystal can't form from I₂ and O₂ at 1000 K and 1 bar (−1.06 eV for I and −1.10 eV for O), so, of the growths that its competing phases allow, the one that needs the least of those gases is taken, whether or not it is the best. Under the conditions that favour it least, it costs 0.75 eV more. Where the energy is below zero, the defect would form until it had moved the Fermi level. These energies put the crystal 88 meV per atom above its competing phases of other formulas, so it is taken as level with them, which narrows the chemical potentials' range or fixes them.", "At a charge of 0 the defect can capture a hole from the valence-band top, which frees 2.79 eV. Its luminescence isn't settled, since its levels aren't, so these numbers are only for information. The atoms then move, by 19.6 amu^½ Å in mass-weighted distance, and give 1.67 eV to phonons, so the emission peaks at 1.12 eV. Of that relaxation, 0.28 eV is the correction for the cell's size, mostly for the ions' polarisation beyond it. The motion and its forces are only those within the cell. By the forces that set off that motion, the phonons' mean energy is 28 meV, and so the Huang–Rhys factor is 60. That makes the band 0.51 eV wide at half its height in the cold, and 0.72 eV at 300 K. The two states' parabolas cross 0.19 eV up, which is the classical barrier to capture without light. Any error in HSE06's gap passes into these energies."], "on_the_method": {"known_error": "This sort of defect wasn't checked systematically, but donors' levels deeper than 0.1 eV were 0.4 eV from measured ones on average, and anion vacancies' 0.6 eV; formation energies were 0.5 eV off for Schottky and Frenkel pairs, nearly all in halides, and a like calculation of neutral oxygen vacancies was 0.8 eV off."}}, "run_times": {"this_property": ["Our DFT code, r²SCAN single point (12 atoms, 36 k-points): 10 s on 4 vCPUs (Intel Xeon).", "Our DFT code, HSE06 single point with band energies (12 atoms, 32 k-points, bands at 1 k-point): 41 s on 16 vCPUs (Intel Xeon).", "Our DFT code, r²SCAN single point with band energies (12 atoms, 75 k-points, bands at 4 k-points): 18 s on 4 vCPUs (Intel Xeon).", "Our DFT code, r²SCAN DFPT Γ-point phonons, permittivity and Born charges with their ground state (12 atoms, 36 k-points, further k-points of its own for the field's response): 31 s on 16 vCPUs (Intel Xeon).", "pydefect, finite-size charge corrections, 14 runs: 2 s each on 4 vCPUs (Intel Xeon), summing to 28 s.", "Its runs, timed or not, include those on the perfect crystal, and any on an element, but not those behind its hull of competing phases."]}}